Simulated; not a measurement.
{"formula": "Fe2Al3Si", "space_group": "Fd-3m", "property": "orbital make-up of the electronic states", "method": {"name": "r²SCAN, with Löwdin's projections of the states", "program": "our DFT code", "known_error": "In our tests on 61 crystals, our DFT code and VASP agreed within 0.05 eV on a centre and 1 point on a share nine times in ten, but another choice of orbitals often changes a share by 10 to 60% of itself, and typically moves a centre by 0.1 eV, or by 0.3 for an early metal's d and 0.7 for a metal's p."}, "notes": ["Our DFT code projects the states on free atoms' orbitals, made orthogonal by Löwdin's method, and our own script averages over energy, so counts and shares are approximate.", "A shell's centre is the mean energy of the middle 80% of its filled states, over all its element's atoms, and its marks are the means around their 10% and 90% points. Its count includes its share of the bonds, so a formally empty shell has one too.", "Energies are from the Fermi level, and states are counted down to −12 eV, or −17 for Al 3p and Si 3p. A shell may have gaps between its marks, so its centre is a mean and needn't be a level. Weight in a distant band can pull a mark far out, and the centre too.", "Densities of states are of both spins, and are converged to about 5%, except beside narrow peaks and in dips. Those at the Fermi level are averaged over about 0.1 eV, so beside a steep edge they take in its tail.", "The rest of the states lies in shells that aren't named, such as most elements' outer s, or in no orbital, as between the atoms. Most metals' empty p shells aren't projected on, so their neighbours' counts and shares take in part of that weight.", "The remaining notes are on the crystal's structure and ground state.", "r²SCAN puts the magnetic metals Cr, Fe and Co too low in energy beside many of their compounds, so one that has been made can seem unstable, most of all where that element is among its competing phases.", "r²SCAN can give a metal moments that are too large, or that the real one lacks, and can choose the wrong order."], "values": {"filled_shells": {"Fe 3d": {"electrons_per_atom": 7.1, "centre_eV": -2.16, "lower_mark_eV": -4.5, "upper_mark_eV": -0.7}, "Al 3p": {"electrons_per_atom": 2.2, "centre_eV": -4.66, "lower_mark_eV": -9.7, "upper_mark_eV": -1.4}, "Si 3p": {"electrons_per_atom": 2.9, "centre_eV": -5.14, "lower_mark_eV": -8.5, "upper_mark_eV": -1.7}}, "states_at_the_fermi_level_per_eV_per_atom": 0.32, "mean_states_per_eV_per_atom_in_ranges_from_the_fermi_level": {"−1.5 to 0 eV": 0.71, "−0.3 to 0 eV": 0.49, "0 to 0.3 eV": 0.69, "0 to 1.5 eV": 0.42}, "shares_at_the_fermi_level_percent": {"Fe 3d": 63, "Al 3p": 17, "Si 3p": 6, "the rest": 14}, "states_at_the_fermi_level_per_eV_per_atom_of_its_element": {"Fe 3d": 0.6, "Al 3p": 0.11, "Si 3p": 0.12}}, "structure": {"origin_choice": 2, "cell": {"a": 10.727}, "sites": [["Fe", "32e", 0.2148, 0.2148, 0.2148], ["Al", "48f", 0.4232, 0.125, 0.125], ["Si", "16c", 0, 0, 0]], "relaxed_in": "r²SCAN", "starting_structure": "a calculated one from the Materials Project"}, "ground_state": {"method": "r²SCAN", "program": "our DFT code", "energy_above_hull_meV_per_atom": 8, "magnetic_order": "antiferromagnetic"}, "notes_on_the_results": {"notes": ["Within 1.5 eV of the Fermi level the density of states, per eV and atom and averaged over about 0.1 eV, is highest (1.43) at −1.05 eV. It stays above half of that from −1.98 to −0.83 eV. Within 1.5 eV of the Fermi level it is lowest (0.077) at −0.65 eV."]}, "run_times": {"this_property": ["Our DFT code, r²SCAN single point with density of states (24 atoms, 6×6×6 k-mesh, 11×11×11 k-mesh for the density of states, spin-polarised): 78 s on 16 vCPUs (Intel Xeon)."]}}